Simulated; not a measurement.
{"property": "formation energy and charge levels of a defect in a 2D semiconductor or insulator", "host": "monolayer SnSe₂ (1T)", "formula": "SnSe2", "defect": "an adatom of Li", "symbol": "Li_ad", "series": ["Adatoms on monolayer SnSe₂, with what is put in changing", "Monolayers with Li as an adatom, with the host changing"], "method": "Plane-wave PAW DFT in our DFT code, on a free-standing monolayer that repeats only in its plane, with no symmetry and no vibrations. r²SCAN+rVV10 made 86 rough relaxations in a cell of 36 sites at one k-point, from different sites, remade bonds, random moves and net spins, and from the lowest neutral shapes among 120 relaxations in a learned potential. The search had no starts from the learned potential PET-MAD. In 3,051 other cases its starts gave a neutral form over 0.1 eV (4% of a typical gap) below the other first starts' in 1.0%, and such a form of another defect in 2.4%. That test covered only neutral states. r²SCAN+rVV10 relaxed the lowest few at each charge in the main cell of 108 sites at Γ, and HSE06, which has no dispersion here, relaxed the lowest few of those, and each charge's shape at the next. r²SCAN+rVV10 also tried HSE06's lowest. rev-vdW-DF2 relaxed only r²SCAN+rVV10's lowest, or failing that HSE06's. Each of these three functionals has its own lattice, which is held. Forces were brought under 0.025 eV/Å. The charges from −2 to +2 were tried. The screened hybrid is a single point on HSE06's structure. It is r²SCAN with a share of exact exchange that follows the sheet's calculated screening, from 10% at short range to 100% at long range. Spin–orbit coupling is only in the values that name it, which are single points with any moment along the normal. Each listed charge's lowest state in the main cell was tested by our DFT code's search for lower electronic states. A charged cell is corrected to a lone defect by our own form of the dielectric-slab correction (after Komsa and others, Phys. Rev. X 4, 031044), with r²SCAN+rVV10's static polarisabilities and the far atoms' potentials. The large cell has 192 sites.", "lab_check_and_known_error": "This kind missed its lab check for levels, sites and ionisation energies, and passed it for the type of doping. The levels were measured by tunnelling in Mo and W dichalcogenides on substrates, while these sheets are free, and are themselves uncertain by 0.1 to 0.35 eV. With spin–orbit shifts added, HSE06's one-electron levels missed 21 measured depths by 0.30 eV on average (14% of the gap, against a mark of 10%), mostly by being shallower, and ordered 87% of clearly different pairs rightly. Its charge transition levels missed 12 by 0.29 eV (15%), the screened hybrid's by 0.27 (14%), and both ordered only 55% rightly. HSE06 had the measured type of doping in 24 of 26 cases, and the site, shape or spin in 10 of 14, some of them measured on thicker crystals, and two hosts' ionisation energies missed by 3% on average. Before doubtful measurements were set aside those were 25 of 29, 10 of 15 and, for three hosts, 6%. No formation energy was checked against a measurement. In r²SCAN+rVV10, and mostly in Mo and W dichalcogenides, a cell about twice as large moved formation energies and levels by 0.02 eV on average (under 1% of the mean energy or gap), though a shallow carrier's can move by 0.2. In that functional VASP repeated 49 formation energies to 0.02 eV on average (0.7% of their mean size), and 99 levels to under 0.01 eV (0.3% of the gap). In 59 cases from across this kind, a search with three times the starts found an HSE06 state that was over 0.1 eV lower (4% of a typical gap) at 10 of 195 charges, by up to 0.85 eV, though at none in a Mo or W dichalcogenide.", "definitions": "A defect counts as named while its guests stay near their sites and no other atom leaves its own by most of a bond. Other defects of the same atoms, such as swaps, weren't searched in full. Charge transition levels are thermodynamic, between the lowest shapes and spins found at each charge, and include the weakly screened energy of charging a sheet in vacuum. Of the band gaps, only the screened hybrid's and G₀W₀'s have that energy too, so a level just beyond another method's edge (a negative depth) can be inside a free sheet's gap. The screened hybrid's depths can be a few tenths of an eV too large, as its gap is mostly wider than G₀W₀'s and lacks spin–orbit coupling. A substrate or a dielectric would narrow the gap, and make donors and acceptors shallower. A carrier spreads over the cell if its mean weight on the outer half of the atoms is over 60% of that on all. A charge that is only such a carrier isn't counted, and a method that doesn't hold a charge has no value for its levels. A defect that is positive at mid-gap acts as a donor, and one that is negative as an acceptor, while a neutral one may still be a deep trap. There two charges are given where a level lies within 0.1 eV, and a neutral defect's spread carrier counts as given up. The screening length is 2π times the in-plane polarisability. One-electron levels are Kohn–Sham eigenvalues above that method's valence band, aligned by the far atoms with no charge correction. They're among the ten bands on either side of the last filled one, less those that spread over the cell. Without spin or spin–orbit coupling each holds two electrons. HSE06's solid reservoirs have r²SCAN+rVV10's cells, which are scaled to its own minimum unless they hold layers, chains or molecules. In a limit that is rich in one of the host's elements, the monolayer sets the other's, and no further compound is considered. A method in which the monolayer is unstable against its elements has no such limits. Heights count from the bent sheet, and nearest atoms are in Å from the defect's middle, with z along the normal. Moments are Hirshfeld's. A small v is a vacancy.", "notes": ["At the charge +2, r²SCAN+rVV10 didn't hold a further hole at the defect.", "At the charge -2, r²SCAN+rVV10 didn't hold a further electron at the defect."], "host_values": {"lattice_constants_Å": {"HSE06": [3.823], "r²SCAN+rVV10": [3.815], "rev-vdW-DF2": [3.848]}, "bonds_in_HSE06_Å": {"Sn–Se": [2.7]}, "band_gap_eV": {"HSE06": 1.52, "screened hybrid": 2.36, "r²SCAN+rVV10": 1.1, "rev-vdW-DF2": 0.71, "r²SCAN+rVV10 with spin–orbit coupling": 1.08, "G₀W₀ from r²SCAN, on HSE06's structure": 2.19}, "valence_band_from_the_vacuum_eV": {"HSE06": -6.58, "screened hybrid": -7.05, "r²SCAN+rVV10": -6.34, "rev-vdW-DF2": -6.17, "r²SCAN+rVV10 with spin–orbit coupling": -6.29}, "static_screening_length_in_r²SCAN+rVV10_Å": 57.8, "carriers_trapped_by_the_perfect_sheet": {"about": "In the same cells and methods, the sheet with no defect was searched for a pair of holes or of electrons that traps itself, from joined atoms and broken bonds, and in HSE06 for a single carrier, from a few distortions. A positive depth means that they are lower trapped than in the band, and a negative one that the state is metastable. No barrier to trapping was calculated, and none of this was checked against a measurement.", "states": [{"carriers": "two holes", "structure_in_HSE06": "Of the host's atoms, these have drawn together: Se–Se from 3.82 to 2.39 Å. Of the host's atoms, these have drawn apart: Se–Sn from 2.70 to 3.85 Å (×2). The sheet bends by 0.2 Å across the cell.", "transition": "(+2/0)", "above_the_valence_band_eV": {"HSE06": -0.08, "screened hybrid": 0.24, "r²SCAN+rVV10": -0.44}}]}, "formation_energy_eV_per_formula_unit": {"HSE06": -1.22, "r²SCAN+rVV10": -1.11, "rev-vdW-DF2": -0.81}}, "formation_energy_when_neutral_eV": {"caution": "Some of these results are doubtful; see the notes after them.", "from bcc Li": {"HSE06": -1.22, "r²SCAN+rVV10": -1.38, "rev-vdW-DF2": -1.49, "r²SCAN+rVV10 in the large cell": -1.34}, "notes_on_the_results": {"caution": ["A carrier spreads over the cell, so this value depends on the cell's size. In r²SCAN+rVV10 it moves by +0.18 eV from Γ to the zone's boundary."]}}, "energy_released_as_the_free_neutral_atom_joins_the_sheet_eV": {"HSE06": 2.77, "r²SCAN+rVV10": 3.0, "rev-vdW-DF2": 3.05, "r²SCAN+rVV10 in the large cell": 2.96}, "charge_with_the_Fermi_level_at_mid_gap": {"HSE06": "+1", "screened hybrid": "+1", "r²SCAN+rVV10": "+1", "rev-vdW-DF2": "+1"}, "charges_stable_within_the_gap": {"HSE06": [1, 0], "screened hybrid": [1, 0, -1]}, "charge_transition_levels": [{"transition": "(+1/0)", "caution": "Some of these results are doubtful; see the notes after them.", "from_the_vacuum_eV": {"HSE06": -5.43, "screened hybrid": -5.44, "r²SCAN+rVV10": -5.57, "rev-vdW-DF2": -5.78, "r²SCAN+rVV10 with spin–orbit coupling": -5.56, "r²SCAN+rVV10 in the large cell": -5.54}, "above_the_valence_band_eV": {"HSE06": 1.15, "screened hybrid": 1.6, "r²SCAN+rVV10": 0.77, "rev-vdW-DF2": 0.39, "r²SCAN+rVV10 with spin–orbit coupling": 0.74, "r²SCAN+rVV10 in the large cell": 0.8}, "below_the_conduction_band_eV": {"HSE06": 0.37, "screened hybrid": 0.76, "r²SCAN+rVV10": 0.34, "rev-vdW-DF2": 0.32, "r²SCAN+rVV10 with spin–orbit coupling": 0.34, "r²SCAN+rVV10 in the large cell": 0.3}, "notes_on_the_results": {"caution": ["A carrier spreads over the cell, so this is a shallow, band-like level whose depth is mostly set by the cell's size, above all in the screened hybrid. In r²SCAN+rVV10 it moves by +0.18 eV from Γ to the zone's boundary."]}}, {"transition": "(0/-1)", "caution": "Some of these results are doubtful; see the notes after them.", "from_the_vacuum_eV": {"HSE06": -4.86, "screened hybrid": -4.88}, "above_the_valence_band_eV": {"HSE06": 1.72, "screened hybrid": 2.17}, "below_the_conduction_band_eV": {"HSE06": -0.2, "screened hybrid": 0.2}, "notes_on_the_results": {"caution": ["A carrier spreads over the cell at one of the two charges, so this value depends on the cell's size. At the charge -1 the carrier is lower when spread over the cell in HSE06, where a higher state that holds it is counted."]}}], "agreement_of_the_methods": "HSE06, r²SCAN+rVV10 and rev-vdW-DF2 agree on the sign of the formation energy from the elements, and span 0.27 eV, or 18% of the largest. HSE06, screened hybrid, r²SCAN+rVV10 and rev-vdW-DF2 agree on its charge at mid-gap. From the vacuum, the 4 functionals' (+1/0) levels span 0.35 eV, or 23% of HSE06's gap. From the vacuum, the 2 functionals' (0/-1) levels span 0.02 eV, or 1% of HSE06's gap.", "states": [{"charge": 1, "method": "HSE06", "net_spin_μB": 0, "structure": "One Li lies 1.37 Å beyond the sheet's outer plane of atoms, in line with a site of Se on the sheet's far side along the normal, with 3 Se at 2.57 Å.", "Bader_charges_e": ["Li +0.90"], "one_electron_levels_in_the_gap_eV": {"HSE06": [], "r²SCAN+rVV10 with spin–orbit coupling": []}, "charge_correction_eV": 0.63, "nearest_atoms": ["Li 0.00 0.00 2.95", "Se 1.90 1.10 1.61", "Se 0.00 -2.19 1.61", "Se -1.90 1.10 1.61", "Sn 1.91 -1.10 0.03", "Sn -1.92 -1.10 0.03", "Sn 0.00 2.22 0.03"], "next_states_found": [{"higher_by_eV": {"HSE06": 0.05}, "net_spin_μB": 0, "structure": "One Li lies 1.40 Å beyond the sheet's outer plane of atoms, in line with a site of Sn along the normal, with 3 Se at 2.58 Å and 1 Sn at 3.10 Å."}]}, {"charge": 0, "method": "HSE06", "net_spin_μB": 1, "structure": "One Li lies 1.31 Å beyond the sheet's outer plane of atoms, in line with a site of Se on the sheet's far side along the normal, with 3 Se at 2.54 Å.", "Bader_charges_e": ["Li +0.90"], "electrons_spread_over_the_cell": 1, "one_electron_levels_in_the_gap_eV": {"HSE06": [], "r²SCAN+rVV10 with spin–orbit coupling": []}, "nearest_atoms": ["Li 0.00 0.00 2.89", "Se 1.90 1.09 1.62", "Se 0.00 -2.20 1.62", "Se -1.91 1.10 1.62", "Sn 0.00 2.22 0.04", "Sn 1.92 -1.11 0.04", "Sn -1.93 -1.11 0.04"], "next_states_found": [{"higher_by_eV": {"HSE06": 0.06}, "net_spin_μB": 1, "structure": "One Li lies 1.30 Å beyond the sheet's outer plane of atoms, in line with a site of Sn along the normal, with 3 Se at 2.55 Å and 1 Sn at 3.03 Å."}]}, {"charge": -1, "method": "HSE06", "net_spin_μB": 0, "structure": "One Li lies 0.92 Å beyond the sheet's outer plane of atoms, in line with a site of Sn along the normal, with 3 Se at 2.53 Å and 1 Sn at 2.82 Å.", "Bader_charges_e": ["Li +0.88"], "one_electron_levels_in_the_gap_eV": {"HSE06": ["1.08: filled, 67% on Se, 31% on Sn"]}, "charge_correction_eV": 0.48, "nearest_atoms": ["Li 0.00 0.00 2.44", "Se 2.06 -1.19 1.61", "Se 0.00 2.39 1.61", "Se -2.07 -1.19 1.61", "Sn 0.00 0.00 -0.38"]}], "lowest_neutral_shapes_of_the_search": [{"method": "r²SCAN+rVV10, roughly, in the small cell", "above_the_lowest_eV": 0.0, "net_spin_μB": 1, "structure": "One Li lies 1.19 Å beyond the sheet's outer plane of atoms, in line with a site of Sn along the normal, with 3 Se at 2.55 Å and 1 Sn at 2.98 Å."}, {"method": "r²SCAN+rVV10, roughly, in the small cell", "above_the_lowest_eV": 0.02, "net_spin_μB": 1, "structure": "One Li lies 1.36 Å beyond the sheet's outer plane of atoms, in line with a site of Se on the sheet's far side along the normal, with 3 Se at 2.53 and 2.56 (×2) Å."}], "run_times": ["r²SCAN+rVV10 single point in our DFT code (36 atoms): 18 s on 4 vCPUs (AMD EPYC).", "r²SCAN+rVV10 rough relaxations of the search, up to eight in turn, in our DFT code, 19 runs (37 atoms): 68 to 5,355 s each on 4 vCPUs (AMD EPYC 9755).", "relaxations with a learned potential, and not DFT (37 atoms): 10 s on one shared H100.", "r²SCAN+rVV10 single point in our DFT code, 4 runs (108 to 109 atoms): 45 to 225 s each on 16 vCPUs (AMD EPYC, AMD EPYC 9755).", "r²SCAN+rVV10 relaxation in our DFT code, 14 runs (109 atoms): 157 to 2,640 s each on 16 vCPUs (AMD EPYC 9755, Intel Xeon 6975P-C).", "HSE06 single point in our DFT code (108 atoms): 14 s on one H200.", "HSE06 relaxation in our DFT code, 9 runs (109 atoms): 15 to 21 s each on one H100.", "HSE06 search for a lower electronic state in our DFT code, 5 runs (109 atoms): 41 to 51 s each on one H100.", "r²SCAN+rVV10 search for a lower electronic state in our DFT code, 4 runs (109 atoms): 307 to 499 s each on 16 vCPUs (AMD EPYC 9755).", "screened hybrid single point in our DFT code (108 atoms): 36 s on one H200.", "screened hybrid single point with a search for a lower electronic state in our DFT code, 3 runs (109 atoms): 58 to 114 s each on one H100.", "rev-vdW-DF2 single point in our DFT code (108 atoms): 47 s on 16 vCPUs (AMD EPYC).", "rev-vdW-DF2 relaxation with a search for a lower electronic state in our DFT code, 3 runs (109 atoms): 210 to 393 s each on 16 vCPUs (AMD EPYC 9755).", "r²SCAN+rVV10 spin–orbit single point in our DFT code (108 atoms): 14 s on one H200.", "r²SCAN+rVV10 spin–orbit single point with a search for a lower electronic state in our DFT code, 2 runs (109 atoms): 19 to 38 s each on one H100.", "r²SCAN+rVV10 single point in our DFT code (192 atoms): 13 s on one H200.", "r²SCAN+rVV10 relaxation in our DFT code, 2 runs (193 atoms): 22 to 48 s each on one H100."]}